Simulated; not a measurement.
{"formula": "MgO", "space_group": "Fm-3m", "property": "a dopant's or impurity's charge states, levels and formation energy", "of": {"defect": "K on Mg's site"}, "series": ["Guests on Mg's site in MgO (Fm-3m)", "K on Mg's site in different crystals"], "results": {"r²SCAN": {"method": {"name": "r²SCAN supercell at one k-point, searched from several starting structures in PBEsol, corrected for its size, and set against HSE06's band edges, with the energies of the states that are stable or nearly so from a larger supercell of 160 atoms", "program": "VASP 6.6.1 for the supercells and the alignment of the band edges, and our DFT code for the host's permittivities, gap in HSE06 and competing phases, with our own scripts for the search, the relaxations and the size correction", "known_error": "As it's run here, 23 levels of single acceptors were 0.20 eV from measured ones on average, or 48% of their mean depth, and mostly too deep. It gave no value for 1 more, which may be the harder ones. The tests of the method as it's run here weren't blind: the calculation, and our rules for which values count, were refined after results on those cases had been seen, though nothing was fitted to them. With earlier builds and no larger supercell, a blind test missed our pass mark on 15 acceptors, whose depths were 0.20 eV from measured ones on average (75% of the mean depth), and mostly too large. Localised holes have come out as much as 0.8 eV too deep, which for Zn in Ga₂O₃ was 108% of the measured depth. Formation energies were checked only for 8 interstitial 3d metals in Si, and were 0.43 eV (16%) from measured ones on average, and mostly too low.", "formation_energies": "They are VASP's, all shifted by under 0.01 eV, which is our DFT code's difference from it on single points at a charge of −1, each with its own elements. That is because VASP's PAW files here are lighter."}, "values": {"host_band_gap_in_HSE06_eV": 6.54, "stable_charges": [0, -1], "further_charges_may_be_stable": true, "transition_levels": [{"charges": "0/-1", "rests_on": "the carrier's orbital in the distorted cell without it, which avoids self-interaction", "above_valence_band_eV": 1.43, "below_conduction_band_eV": 5.11, "kind": "hole localised at the defect"}], "formation_energy_with_fermi_level_at_valence_band_top_eV": {"0": 3.96, "-1": 5.38}, "formation_energy_with_fermi_level_in_mid_gap_eV": 2.11, "growth_for_these_energies": {"favours_the_defect": "most", "chemical_potentials_from_elements_at_0_K_eV": {"K": -1.26, "Mg": -4.85}, "in_equilibrium_with": ["solid K₂O₂ from the Materials Project"]}, "unpaired_electrons": {"0": 1, "-1": 0}, "capture_of_a_carrier": {"charge_before": 0, "captures": "electron", "zero_phonon_line_eV": 5.11, "relaxation_energy_eV": 1.11, "mean_phonon_energy_meV": 68, "huang_rhys_factor": 16.4, "classical_barrier_to_nonradiative_capture_eV": 3.63, "emission_peak_if_radiative_eV": 4.01, "emission_width_at_300_K_eV": 0.69}}, "bader_charges": {"method": "Bader's partition of r²SCAN's density in our DFT code, on VASP's structures and spins, in units of e. They are usually much smaller than formal charges.", "by_the_cell's_charge": {"−1": {"guest": 0.69, "atom_that_it_replaces": 1.74, "nearest_neighbours": [{"element": "O", "count": 6, "mean_charge": -1.7, "in_the_perfect_crystal": -1.74}]}}}, "second_code": {"method": "Our DFT code repeated the stable states in r²SCAN as single points on VASP's structures and spins, with its own PAW files and its own energies of the elements. It then searched each for a lower electronic state, with the spin free and the atoms held. The structures, the band edges, any change in a larger supercell and any hydrogen-like estimate are taken from the first calculation, so those aren't checked. For a localised carrier only the closed shell at its structure was repeated, since its energy is taken from that.", "levels_above_valence_band": {"(0/−1)": {"VASP_eV": 1.43, "dft_eV": 1.42, "difference_as_percent_of_the_gap": -0.1}}, "formation_energy_from_the_elements_in_mid_gap": {"VASP_eV": 5.7, "dft_eV": 5.7, "difference_as_percent": 0.0}, "search_by_charge": {"−1": "It found no state more than 0.05 eV lower."}}}, "HSE06": {"method": {"name": "HSE06 supercell at one k-point, with the atoms relaxed from where r²SCAN left them after a search in PBEsol, and also from where the other hybrid did, and from its own state with a further hole, and corrected for its size, with r²SCAN's changes of energy in a larger supercell of 160 atoms", "program": "Our DFT code, after the semilocal runs in VASP 6.6.1, with our own scripts for the search, the relaxations and the size correction", "known_error": "As it's run here, 22 levels of single acceptors were 0.12 eV from measured ones on average, or 29% of their mean depth. It gave no value for 2 more, which may be the harder ones. The tests of the method as it's run here weren't blind: the calculation, and our rules for which values count, were refined after results on those cases had been seen, though nothing was fitted to them. It usually binds a localised hole less deeply than the study in r²SCAN does."}, "values": {"host_band_gap_eV": 6.54, "stable_charges": [1, 0, -1], "further_charges_may_be_stable": true, "transition_levels": [{"charges": "+1/0", "above_valence_band_eV": 0.06, "below_conduction_band_eV": 6.47}, {"charges": "0/-1", "above_valence_band_eV": 0.55, "below_conduction_band_eV": 5.99}], "capture_of_a_carrier": {"charge_before": 0, "captures": "electron", "zero_phonon_line_eV": 5.99, "relaxation_energy_eV": 1.03, "mean_phonon_energy_meV": 68, "huang_rhys_factor": 15.0, "classical_barrier_to_nonradiative_capture_eV": 5.98, "emission_peak_if_radiative_eV": 4.96, "emission_width_at_300_K_eV": 0.67}}}, "DD-RSH-CAM": {"method": {"name": "DD-RSH-CAM supercell at one k-point, with the atoms relaxed from where r²SCAN left them after a search in PBEsol, and from its own state with a further hole, and corrected for its size, with r²SCAN's changes of energy in a larger supercell of 160 atoms", "program": "Our DFT code, after the semilocal runs in VASP 6.6.1, with our own scripts for the search, the relaxations and the size correction", "known_error": "As it's run here, 20 levels of single acceptors were 0.53 eV from measured ones on average, or 122% of their mean depth, and mostly too deep. We count that as a miss. It gave no value for 4 more, which may be the harder ones. The tests of the method as it's run here weren't blind: the calculation, and our rules for which values count, were refined after results on those cases had been seen, though nothing was fitted to them. Localised holes have come out over 1 eV too deep, which for Li in MgO is over 150% of the measured depth."}, "values": {"host_band_gap_eV": 8.53, "stable_charges": [1, 0, -1], "further_charges_may_be_stable": true, "transition_levels": [{"charges": "+1/0", "above_valence_band_eV": 1.52, "below_conduction_band_eV": 7.0}, {"charges": "0/-1", "above_valence_band_eV": 2.03, "below_conduction_band_eV": 6.5}], "capture_of_a_carrier": {"charge_before": 0, "captures": "electron", "zero_phonon_line_eV": 6.5, "relaxation_energy_eV": 1.46, "mean_phonon_energy_meV": 68, "huang_rhys_factor": 21.6, "classical_barrier_to_nonradiative_capture_eV": 4.35, "emission_peak_if_radiative_eV": 5.04, "emission_width_at_300_K_eV": 0.8}}}}, "agreement": "The functionals r²SCAN, HSE06 and DD-RSH-CAM agree that this defect can turn negative (an acceptor level), but not on whether it can also turn positive (a donor level): in r²SCAN it is stable at a charge of 0 and −1; in HSE06 and DD-RSH-CAM at +1, 0 and −1. A level counts here however deep it is, and needn't dope the crystal. Further charges may be stable in each. Of the levels that can be compared, (+1/0) differs most: HSE06 and DD-RSH-CAM put it 1% and 18% of the way up their gaps, and differ by 17% of the gap. These results aren't independent: the hybrids start from r²SCAN's structures and spins, from each other's, or from their own with a further hole, and try no other charge, and r²SCAN takes HSE06's band edges.", "formation_energy_from_the_elements_in_mid_gap": {"about": "The guest comes from its element at 0 K, and any atom that it replaces returns to its own, so no compound limits their chemical potentials. The Fermi level is in the middle of HSE06's gap, and each method has its own lowest charge there. The elements have r²SCAN's structures and magnetic orders in each method, but for weak moments and moves worth under 0.05 eV, and any change that r²SCAN found in a larger supercell is added in each, unless the notes on HSE06 say otherwise. Unless it's noted otherwise, the r²SCAN and rev-vdW-DF2 values are VASP's, shifted by our DFT code's difference from it on single points in r²SCAN. The HSE06 value comes from the same code and supercells as its levels, with no dispersion forces. The rev-vdW-DF2 value comes from single points in VASP on r²SCAN's structures and spins, at each charge within 0.5 eV of the lowest in r²SCAN. HSE06's and rev-vdW-DF2's formation energies haven't been checked against measurements.", "r²SCAN": {"program": "VASP, shifted towards our DFT code", "charge": -1, "energy_eV": 5.7}, "HSE06": {"program": "our DFT code", "charge": -1, "energy_eV": 5.69, "by_charge_with_fermi_level_at_valence_band_top_eV": {"+1": 8.34, "0": 8.41, "−1": 8.96}}, "rev-vdW-DF2": {"program": "VASP, shifted towards our DFT code", "charge": -1, "energy_eV": 5.49}, "agreement": {"on_the_sign": "they agree", "spread_eV": 0.21, "spread_as_percent_of_the_mean_size": 4}}, "explaining_quantities": {"about": "These are for the first supercell, and the charges that came out stable, except those whose energy is only an estimate. Each functional relaxes from the last one's structure, and stops once it's predicted to gain under 8 meV more (16 in r²SCAN, after its first step), so distances may be a few hundredths of an Å off its own minimum, or still the last one's. One k-point can split bonds that should be equal, by as much as 6% for a soft centre in a narrow gap, and so a splitting of that size doesn't show a real distortion. A guest's move off its site may be false too. Orbitals are Kohn–Sham ones at the supercell's one k-point, which misses the band edges, and count from that functional's own valence-band top with no correction for the cell's charge, so they aren't transition levels. The nearest atoms needn't all be bonded.", "host_band_edges_on_r²SCAN's_structure_with_the_mean_potentials_aligned": {"r²SCAN": {"valence_band_top_eV": 0.0, "conduction_band_bottom_eV": 5.66}, "HSE06": {"valence_band_top_eV": -0.84, "conduction_band_bottom_eV": 5.7}}, "host_static_permittivity_in_r²SCAN_principal_values": [9.8, 9.8, 9.8], "r²SCAN": {"moments_and_shares": "within VASP's atomic spheres", "nearest_atoms_of_the_replaced_atom_Å": {"O": [2.1, 2.1, 2.1, 2.1, 2.1, 2.1]}, "by_charge": {"0": {"nearest_atoms_Å": {"O": [2.23, 2.3, 2.32, 2.32, 2.32, 2.32]}, "guest_off_its_site_Å": 0.04, "largest_move_of_a_host_atom_Å": 0.22, "percent_of_the_trapped_carrier_on_the_guest": 10}, "-1": {"no_atom_moved_in_this_functional": true, "nearest_atoms_Å": {"O": [2.31, 2.31, 2.31, 2.31, 2.31, 2.31]}, "guest_off_its_site_Å": 0.0, "largest_move_of_a_host_atom_Å": 0.21, "the_cell's_moment_μB": 0, "highest_filled_orbital": {"eV": 0.14, "percent_on_the_guest": 4}, "lowest_empty_orbital": {"eV": 6.5, "percent_on_the_guest": 2}}}}, "HSE06": {"moments_and_shares": "Hirshfeld's and Voronoi's, in our DFT code", "nearest_atoms_of_the_replaced_atom_Å": {"O": [2.1, 2.1, 2.1, 2.1, 2.1, 2.1]}, "by_charge": {"+1": {"nearest_atoms_Å": {"O": [2.23, 2.24, 2.28, 2.28, 2.31, 2.31]}, "guest_off_its_site_Å": 0.03, "largest_move_of_a_host_atom_Å": 0.21, "the_cell's_moment_μB": 2, "moment_on_the_guest_μB": 0.1, "highest_filled_orbital": {"eV": -0.09, "percent_on_the_guest": 2}, "lowest_empty_orbital": {"eV": 0.79, "percent_on_the_guest": 6}}, "0": {"nearest_atoms_Å": {"O": [2.22, 2.28, 2.32, 2.32, 2.32, 2.32]}, "guest_off_its_site_Å": 0.03, "largest_move_of_a_host_atom_Å": 0.22, "the_cell's_moment_μB": 1, "moment_on_the_guest_μB": 0.05, "highest_filled_orbital": {"eV": -0.01, "percent_on_the_guest": 2}, "lowest_empty_orbital": {"eV": 0.92, "percent_on_the_guest": 6}}, "-1": {"nearest_atoms_Å": {"O": [2.32, 2.32, 2.32, 2.32, 2.32, 2.32]}, "guest_off_its_site_Å": 0.0, "largest_move_of_a_host_atom_Å": 0.22, "the_cell's_moment_μB": 0, "highest_filled_orbital": {"eV": 0.07, "percent_on_the_guest": 2}, "lowest_empty_orbital": {"eV": 7.41, "percent_on_the_guest": 1}}}}, "DD-RSH-CAM": {"moments_and_shares": "Hirshfeld's and Voronoi's, in our DFT code", "nearest_atoms_of_the_replaced_atom_Å": {"O": [2.1, 2.1, 2.1, 2.1, 2.1, 2.1]}, "by_charge": {"+1": {"nearest_atoms_Å": {"O": [2.22, 2.22, 2.3, 2.3, 2.33, 2.33]}, "guest_off_its_site_Å": 0.03, "largest_move_of_a_host_atom_Å": 0.23, "the_cell's_moment_μB": 2, "moment_on_the_guest_μB": 0.1, "highest_filled_orbital": {"eV": -0.16, "percent_on_the_guest": 1}, "lowest_empty_orbital": {"eV": 3.95, "percent_on_the_guest": 6}}, "0": {"nearest_atoms_Å": {"O": [2.23, 2.3, 2.32, 2.32, 2.32, 2.32]}, "guest_off_its_site_Å": 0.03, "largest_move_of_a_host_atom_Å": 0.22, "the_cell's_moment_μB": 1, "moment_on_the_guest_μB": 0.05, "highest_filled_orbital": {"eV": -0.07, "percent_on_the_guest": 1}, "lowest_empty_orbital": {"eV": 4.15, "percent_on_the_guest": 6}}, "-1": {"nearest_atoms_Å": {"O": [2.32, 2.32, 2.32, 2.33, 2.33, 2.33]}, "guest_off_its_site_Å": 0.0, "largest_move_of_a_host_atom_Å": 0.23, "the_cell's_moment_μB": 0, "highest_filled_orbital": {"eV": 0.01, "percent_on_the_guest": 1}, "lowest_empty_orbital": {"eV": 9.44, "percent_on_the_guest": 1}}}}}, "structure": {"host": {"relaxed_in": "r²SCAN", "relaxed_by": "our DFT code", "cell": {"a": 4.204}, "sites": [["Mg", "4a", 0, 0, 0], ["O", "4b", 0.5, 0.5, 0.5]], "starting_structure": "a measured one from the Crystallography Open Database"}, "defect_in_r²SCAN": {"supercell_vectors_Å": [[-6.306, 4.204, 6.306], [-6.306, -6.306, 4.204], [6.306, 4.204, 6.306]], "the_16_nearest_atoms_from_the_guest_by_charge_Å": {"0": [["O", -2.23, 0.0, 0.0], ["O", 2.3, 0.0, 0.0], ["O", 0.03, 2.32, 0.0], ["O", 0.03, -2.32, 0.0], ["O", 0.03, 0.0, 2.32], ["O", 0.03, 0.0, -2.32], ["Mg", 0.05, 2.11, 2.12], ["Mg", 0.05, -2.11, -2.12], ["Mg", 0.05, -2.12, 2.11], ["Mg", 0.05, 2.12, -2.11], ["Mg", -2.05, 0.0, 2.2], ["Mg", -2.05, 2.2, 0.0], ["Mg", -2.05, -2.2, 0.0], ["Mg", -2.05, 0.0, -2.2], ["Mg", 2.14, 2.12, 0.0], ["Mg", 2.14, -2.12, 0.0]], "-1": [["O", 0.0, -2.31, 0.0], ["O", 0.0, 0.0, -2.31], ["O", 0.0, 2.31, 0.0], ["O", 0.0, 0.0, 2.31], ["O", 2.31, 0.0, 0.0], ["O", -2.31, 0.0, 0.0], ["Mg", 0.0, 2.1, 2.1], ["Mg", 0.0, -2.1, -2.1], ["Mg", 0.0, -2.1, 2.1], ["Mg", 0.0, 2.1, -2.1], ["Mg", -2.11, -2.1, 0.0], ["Mg", 2.11, -2.1, 0.0], ["Mg", -2.11, 0.0, -2.1], ["Mg", -2.11, 0.0, 2.11], ["Mg", 2.11, 0.0, 2.1], ["Mg", -2.11, 2.11, 0.0]]}}}, "notes": {"on all the methods": ["Charges from +1 to −1 were calculated, in a supercell of 78 atoms whose images lie 9.9 Å apart. There, at one mean-value k-point, away from Γ, VASP relaxed twelve defect structures with PBEsol, and then, with r²SCAN, the best at each charge that the defect held. A relaxation stops, often at its first step in the second functional, once it is predicted to gain under 4 meV more in the first or 8 meV in the second (16 after its first step), and that gain is counted. One that runs out of steps may have up to 50 meV left. The size correction (after Kumagai and Oba) uses a static permittivity of 9.8. Of the structures in PBEsol, 4 began from random distortions, at a charge of −1. Where PBEsol left other forms near the best there, the lowest few were relaxed in r²SCAN too. That stage found no clearly lower state that is counted.", "Only the nearest neighbours are listed, so longer bonds may be left out.", "Every value leaves out spin–orbit coupling, which in r²SCAN hardly changes the host's gap.", "The host was relaxed with its symmetry kept. On a coarser k-mesh that both codes took, VASP's gap with the supercell's PAW files differs from our DFT code's in HSE06 by −0.033 eV (−0.5%), and in DD-RSH-CAM by −0.105 eV (−1.2%). The conduction-band bottom is set by our DFT code's gap, so depths below it from VASP's cells would change by as much against VASP's own.", "DD-RSH-CAM's share of exact exchange comes from the electronic permittivity in r²SCAN, and wasn't made self-consistent. Fitted to the screening in the random-phase approximation on r²SCAN's bands, its inverse range is 1.47 Å⁻¹.", "The search can still miss a lower structure. In 91 settled defects of a random sample, twelve further random starting structures at each charge that they held lowered the least energy at some Fermi level by over 0.1 eV in 11, in r²SCAN's first supercell. The median of those falls was 0.4 eV (17% of the gap), and the largest 1.9 eV. Counting unstable charges too, 27 of 424 states fell by over 0.1 eV. This record's values include no such further random structures.", "To scale any error here, 0.1 eV is 1.5% of this crystal's gap in HSE06. The tests and other runs of ours that the methods' notes cite mostly used earlier builds of the programs."], "on r²SCAN": ["Aligned by the mean electrostatic potential, HSE06's valence-band top lies 0.84 eV below r²SCAN's, and its conduction-band bottom 0.04 eV above r²SCAN's, whose gap is 5.66 eV with the supercell's settings. Unless it is said below, a deep level stays put while those edges move, so its depth changes by that edge's shift.", "With r²SCAN, VASP also relaxed the states that are stable or nearly so in a larger supercell, of 160 atoms whose images lie 12.6 Å apart, and corrected them likewise. That changed their energies by −0.03 eV at 0 with the hole trapped and −0.04 eV at −1. The results include those changes, while the structures and the relaxation that follows a capture are the first cell's. Any other charge takes the change of the nearest one that was repeated without a trapped carrier. Counting from the valence-band top, the first cell alone gave (0/−1) at 1.44 eV.", "At the level (0/−1) the hole is localised on a single O (one with 1 K and 5 Mg neighbours). Its energy is taken from the orbital that it empties, in the distorted cell with that orbital filled, since r²SCAN would spread it out, and moves with the valence-band top from r²SCAN to HSE06. It isn't known whether the defect can turn positive, since no starting structure put a second hole into the first one's distortion.", "At a charge of −1, it has 6 O at 2.31 Å, where Mg had 6 O at 2.10 Å. At a charge of 0 the defect has the localised hole. 67% of its orbital is on one O, with 10% on one K and 7% on another O, up to 4.5 Å away. The first O's 5 bonds to Mg, of 1.94 to 2.12 Å, lengthen by between 0.09 and 0.12 Å, and its bond to K, of 2.31 Å, shortens by 0.08 Å.", "At a charge of 0 the defect can capture an electron from the conduction-band bottom, which frees 5.11 eV. The atoms then move, by 1.3 amu^½ Å in mass-weighted distance, and give 1.11 eV to phonons, so the emission peaks at 4.01 eV. Of that relaxation, 0.47 eV is the correction for the cell's size, mostly for the ions' polarisation beyond it. The motion and its forces are only those within the cell. By the forces that set off that motion, the phonons' mean energy is 68 meV, and so the Huang–Rhys factor is 16. That makes the band 0.64 eV wide at half its height in the cold, and 0.69 eV at 300 K. The two states' parabolas cross 3.6 eV up, which is the classical barrier to capture without light. Any error in HSE06's gap passes into these energies. Stiff modes rule the phonons' mean energy, so the Huang–Rhys factor is a lower bound. In our tests of an earlier version of this method in GaN, emission peaks were 0.15 to 0.9 eV too low, or 4 to 26% of its gap.", "By this method a hole also traps itself in the perfect crystal, by 0.33 eV, so no more than the rest of its depth binds it to the defect.", "O₂ is taken as no richer than at 1000 K and 1 bar, and all else is at 0 K. With the Fermi level less than 1.16 eV below the conduction-band bottom its energy is below zero, so it would form until it had pushed the Fermi level back.", "HSE06 often makes so wide a gap too narrow, by a few tenths of an eV or, in the widest, by over 2 eV, so levels may lie further from one edge or both than is given, and one just inside the true gap may be missed. The edges' error also passes into the formation energies of charged states, and of those with a shallow or localised carrier.", "The chemical potentials rest on energies at 0 K in r²SCAN, by our DFT code, of the elements, the host and any competing phases, each relaxed within its symmetry and searched for lower magnetic states in small cells. Those phases were picked from lists of known and predicted crystals by earlier calculations and learned potentials' estimates, so one may have been missed. Unmeasured cells that seem to be only the host with a little of the guest weren't counted.", "The formation energy depends only on the difference between the two chemical potentials, and other pairs may give the same."], "on HSE06": ["Our DFT code then relaxed the perfect cell and five of the defect's structures in HSE06, on the same lattice. The perfect cell's atoms hardly moved. The valence-band top is the perfect cell's highest level, moved by HSE06's step from its k-point to the true top, and the gap of 6.5 eV is HSE06's by our DFT code.", "At each structure's end our DFT code searched for a lower electronic state, with the net spin free. The atoms were held in that search, so it can miss a state that is lower only once they have moved. For the states that count it found none more than 0.03 eV lower.", "At a charge of 0 the defect was also relaxed from the structure and spin that it first had in DD-RSH-CAM, which gave no clearly lower state that it holds tightly. At a charge of +1 the defect was also relaxed from this hybrid's state at a charge of 0, with a further hole put on another O nearby, which gave the state that counts, whose gain on relaxing is from there. It takes the larger supercell's change at 0, whatever is said of its own charge.", "With r²SCAN, VASP also relaxed the states that are stable or nearly so in a larger supercell, of 160 atoms whose images lie 12.6 Å apart, and corrected them likewise. That changed their energies by −0.03 eV at 0 and −0.04 eV at −1. HSE06 wasn't run in that cell, and its energies at those charges are given the same changes. Any other charge takes the change of the nearest one that was repeated without a trapped carrier. Where its own hole is spread and not trapped, that state takes the change of the one without it.", "As the Fermi level rises through the gap, the defect's charge goes from +1 to 0, then −1. (+1/0) lies 0.06 eV above the valence-band top and 6.47 eV below the conduction-band bottom. (0/−1) lies 0.55 eV above the valence-band top and 5.99 eV below the conduction-band bottom.", "Counting from the valence-band top, the study from r²SCAN's energies, in the same gap, has (0/−1) at 1.43 eV. That study's energy at a charge of 0 isn't plain r²SCAN's, whose self-interaction tends to spread a carrier. The trapped hole's energy is taken from its orbital, as calculated in the same structure without that carrier.", "At a charge of −1, it has 6 O at 2.32 Å, where Mg had 6 O at 2.10 Å. At a charge of 0, with one unpaired electron and 60% of the atoms' spin on one O, it has 6 O at 2.22 to 2.32 Å, where Mg had 6 O at 2.10 Å. At a charge of +1, with two unpaired electrons and 61% of the atoms' spin on two O, it has 6 O at 2.23 to 2.31 Å, where Mg had 6 O at 2.10 Å.", "The defect's own relaxation in HSE06 gained 1.40 eV at +1, 0.01 eV at 0 and 0.00 eV at −1. With self-interaction taken out, the study in r²SCAN traps a hole 1.43 eV from the valence-band top, at a charge of 0. Methods can differ by half an eV or more on such a carrier, even on one structure.", "At a charge of 0 the defect can capture an electron from the conduction-band bottom, which frees 5.99 eV. The atoms then move, by 1.2 amu^½ Å in mass-weighted distance, and give 1.03 eV to phonons, so the emission peaks at 4.96 eV. Of that relaxation, 0.45 eV is the correction for the cell's size, mostly for the ions' polarisation beyond it. The motion and its forces are only those within the cell. By the forces that set off that motion, the phonons' mean energy is 68 meV, and so the Huang–Rhys factor is 15. That makes the band 0.62 eV wide at half its height in the cold, and 0.67 eV at 300 K. The two states' parabolas cross 6.0 eV up, which is the classical barrier to capture without light. Any error in HSE06's gap passes into these energies. Stiff modes rule the phonons' mean energy, so the Huang–Rhys factor is a lower bound. This hybrid's light, as it's calculated here, wasn't checked against measurement.", "The level (+1/0) lies so near the valence-band top that the charge +1 may not be stable. HSE06 often makes so wide a gap too narrow, by a few tenths of an eV or, in the widest, by over 2 eV, so levels may lie further from one edge or both than is given, and one just inside the true gap may be missed.", "The search can miss holes that are trapped on separate anions, and the hybrid was given a further start for them only where its notes say so, on one choice of atoms. So a state with several holes may lie lower than any here, by some tenths of an eV or more, which would move or add levels on the valence band's side.", "A further hole began with its spin parallel to the others. "], "on DD-RSH-CAM": ["Our DFT code then relaxed the perfect cell and four of the defect's structures in DD-RSH-CAM, on the same lattice. The perfect cell's atoms hardly moved. The valence-band top is the perfect cell's highest level, moved by DD-RSH-CAM's step from its k-point to the true top, and the gap of 8.5 eV is DD-RSH-CAM's by our DFT code. DD-RSH-CAM's share of exact exchange falls from 100% at short range to 33% at long range, which is the inverse of the crystal's electronic permittivity, and is half way between at 0.3 Å.", "At each structure's end our DFT code searched for a lower electronic state, with the net spin free. The atoms were held in that search, so it can miss a state that is lower only once they have moved. For the states that count it found none more than 0.03 eV lower.", "At a charge of +1 the defect was also relaxed from this hybrid's state at a charge of 0, with a further hole put on another O nearby, which gave the state that counts, whose gain on relaxing is from there. It takes the larger supercell's change at 0, whatever is said of its own charge.", "With r²SCAN, VASP also relaxed the states that are stable or nearly so in a larger supercell, of 160 atoms whose images lie 12.6 Å apart, and corrected them likewise. That changed their energies by −0.03 eV at 0 and −0.04 eV at −1. DD-RSH-CAM wasn't run in that cell, and its energies at those charges are given the same changes. Any other charge takes the change of the nearest one that was repeated without a trapped carrier. Where its own hole is spread and not trapped, that state takes the change of the one without it.", "As the Fermi level rises through the gap, the defect's charge goes from +1 to 0, then −1. (+1/0) lies 1.52 eV above the valence-band top and 7.00 eV below the conduction-band bottom. (0/−1) lies 2.03 eV above the valence-band top and 6.50 eV below the conduction-band bottom.", "Counting from the valence-band top, the study from r²SCAN's energies, in HSE06's gap of 6.5 eV, has (0/−1) at 1.43 eV. That puts (0/−1) 5.11 eV below HSE06's conduction-band bottom. That study's energy at a charge of 0 isn't plain r²SCAN's, whose self-interaction tends to spread a carrier. The trapped hole's energy is taken from its orbital, as calculated in the same structure without that carrier.", "At a charge of −1, it has 6 O at 2.33 Å, where Mg had 6 O at 2.10 Å. At a charge of 0, with one unpaired electron and 81% of the atoms' spin on one O, it has 6 O at 2.23 to 2.32 Å, where Mg had 6 O at 2.10 Å. At a charge of +1, with two unpaired electrons and 81% of the atoms' spin on two O, it has 6 O at 2.22 to 2.33 Å, where Mg had 6 O at 2.10 Å.", "The defect's own relaxation in DD-RSH-CAM gained 1.26 eV at +1, 0.73 eV at 0 and 0.01 eV at −1. With self-interaction taken out, the study in r²SCAN traps a hole 1.43 eV from the valence-band top, at a charge of 0. Methods can differ by half an eV or more on such a carrier, even on one structure.", "At a charge of 0 the defect can capture an electron from the conduction-band bottom, which frees 6.50 eV. The atoms then move, by 1.6 amu^½ Å in mass-weighted distance, and give 1.46 eV to phonons, so the emission peaks at 5.04 eV. Of that relaxation, 0.49 eV is the correction for the cell's size, mostly for the ions' polarisation beyond it. The motion and its forces are only those within the cell. By the forces that set off that motion, the phonons' mean energy is 68 meV, and so the Huang–Rhys factor is 22. That makes the band 0.74 eV wide at half its height in the cold, and 0.80 eV at 300 K. The two states' parabolas cross 4.3 eV up, which is the classical barrier to capture without light. Any error in DD-RSH-CAM's gap passes into these energies. Stiff modes rule the phonons' mean energy, so the Huang–Rhys factor is a lower bound. This hybrid's light, as it's calculated here, wasn't checked against measurement.", "In our tests on oxides of Zn, Cd or main-group metals, DD-RSH-CAM's gap was usually wider than the measured one, in nine of them by 0.7 eV on average. So this gap may be too wide, and levels may lie nearer one edge or both than is given.", "The search can miss holes that are trapped on separate anions, and the hybrid was given a further start for them only where its notes say so, on one choice of atoms. So a state with several holes may lie lower than any here, by some tenths of an eV or more, which would move or add levels on the valence band's side.", "A further hole began with its spin parallel to the others. "]}, "run_times": ["HSE06 single point, with a search for lower states, in our DFT code, 2 runs (78 atoms): 87 to 170 s each on 8 vCPUs (AMD EPYC).", "HSE06 relaxation, with a search for lower states, in our DFT code, 3 runs (78 atoms): 87 to 3,181 s each on 8 vCPUs (AMD EPYC, Intel Xeon).", "HSE06 band edges of the host in our DFT code (2 atoms): 5 s on 16 vCPUs (AMD EPYC).", "HSE06 relaxation, with a search for lower states, in our DFT code, 3 runs (78 atoms): 12 to 29 s each on one H200.", "DD-RSH-CAM single point, with a search for lower states, in our DFT code, 2 runs (78 atoms): 222 to 275 s each on 8 vCPUs (AMD EPYC).", "DD-RSH-CAM relaxation, with a search for lower states, in our DFT code, 2 runs (78 atoms): 150 to 7,531 s each on 8 vCPUs (AMD EPYC, Intel Xeon).", "DD-RSH-CAM band edges of the host in our DFT code (2 atoms): 6 s on 16 vCPUs (AMD EPYC).", "DD-RSH-CAM relaxation, with a search for lower states, in our DFT code, 3 runs (78 atoms): 18 to 40 s each on one H200.", "HSE06 single point of a reference in our DFT code, 2 runs (1 to 2 atoms): 16 to 24 s each on 8 vCPUs (AMD EPYC).", "r²SCAN single point, with a search for lower states, in our DFT code, 3 runs (78 atoms): 28 to 38 s each on 8 vCPUs (AMD EPYC).", "r²SCAN single point of a reference in our DFT code, 2 runs (1 to 2 atoms): 4 s each on 8 vCPUs (AMD EPYC)."]}